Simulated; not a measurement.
{"formula": "Tl2U2S5", "space_group": "Cmce", "property": "refractive index and optical absorption", "method": {"name": "r²SCAN+rVV10 by independent particles, moved to HSE06's gap, without excitons, local fields, phonons or spin–orbit coupling", "program": "dft", "known_error": "We have no test on magnets, and in our tests on 54 other crystals with direct gaps over 1.2 eV, it missed the refractive index measured below the gap by 3% on average."}, "notes": ["Spin–orbit coupling, which is left out, splits a partly filled f shell, and may change the gap and this spectrum markedly.", "The onsets share the error of HSE06's gap. We have no test on such magnets, and in our tests on four magnetic dioxides of actinides HSE06 missed the measured gap by 0.3 eV on average.", "The remaining notes are on the crystal's structure and ground state.", "A partly filled 5f shell has several states in r²SCAN, and a calculation can end in one that is up to 0.1 eV per atom above the lowest, with another gap and another ranking of the magnetic orders.", "The ground state's moments on uranium are the spins alone, without the orbital moments that spin–orbit coupling brings. The real moments on uranium, and their order, may be quite different, or they may vanish.", "r²SCAN puts the filled 5f levels of uranium too high and the empty ones too low, so the real gap may be much wider than r²SCAN's.", "With spin–orbit coupling a gap in r²SCAN+rVV10 is usually too narrow, so it needn't be nearer the real one than the gap without.", "r²SCAN+rVV10 can choose the wrong magnetic order, or give one to a crystal that really has none."], "caution": "Some of these results are doubtful; see the notes after them.", "values": {"refractive_index_at_long_wavelengths": 2.87, "electronic_permittivity": 8.23, "refractive_index_at_589_nm": 3.26, "refractive_index_at_589_nm_by_polarisation": {"along a": 3.01, "along b": 3.38, "along c": 3.39}, "birefringence_at_long_wavelengths": 0.211, "birefringence_at_589_nm": 0.387, "abbe_number": null, "onset_of_direct_absorption_at_1_per_μm_eV": 1.88, "onset_above_band_gap_eV": 0.11, "onset_of_direct_absorption_at_10_per_μm_eV": 2.55, "direct_absorption_at_589_nm_per_μm": 7.8, "efficiency_of_an_ideal_solar_cell_0.5_μm_thick_by_direct_absorption_percent": 24.0}, "structure": {"cell": {"a": 15.455, "b": 7.621, "c": 7.622}, "sites": [["Tl", "8d", 0.203, 0, 0], ["U", "8f", 0, 0.1622, 0.3377], ["S", "4a", 0, 0, 0], ["S", "16g", 0.1107, 0.1455, 0.6452]], "relaxed_in": "r²SCAN+rVV10", "starting_structure": "a calculated one from the Alexandria database"}, "ground_state": {"method": "r²SCAN+rVV10", "program": "dft", "energy_above_hull_meV_per_atom": 18, "magnetic_order": "antiferromagnetic"}, "notes_on_the_results": {"notes": ["Every transition is moved up by 1.07 eV, which makes the least direct gap 1.77 eV, as in HSE06. That is also its band gap.", "The transition across r²SCAN+rVV10's least direct gap is forbidden or nearly so: its Kane energy 2|p|²/m is under 0.01 eV. The first transition at that point whose mean Kane energy is 1 eV or more lies 1.89 eV higher.", "Some polarisation reaches 1 per μm at 1.86 eV, and at 1.99 eV all of them do, a spread of 0.13 eV. By axis, it is first reached at 1.99 eV along a, 1.87 eV along b and 1.87 eV along c.", "Up to 9 eV, the mean ε₂, smoothed by 0.1 eV, has a peak of 11 at 6.4 eV.", "Light of 589 nm lies above the direct gap, so the index there is the real part of a complex one, which we haven't tested and which can change fast with the wavelength. The mean index rises by 0.1346 from 656 to 486 nm, for an Abbe number of 16.7, which doesn't count, since the crystal absorbs at or near those wavelengths.", "Sunlight (AM1.5G) offers 20.5 mA/cm² above the band gap of 1.77 eV, of which a film 500 nm thick on a mirror, with no reflection at its front, absorbs 17.8. With only the radiative loss of a perfect absorber with that gap, a film's efficiency would be 24.0%. That is as uncertain as the absorption near the edge.", "The shift exceeds the gap that it corrects, so the strength of the absorption near the edge is uncertain. Where that absorption is strong, the index is uncertain too, even at long wavelengths. In a magnet one shift for all transitions is crude, and those within an ion's own shell, which colour many such crystals, are missing. With Tl and uranium, spin–orbit coupling could lower the edge by anything from almost nothing to about 1.2 eV, and no value from this spectrum is corrected for that. If p, d or f levels of Tl and uranium form a band edge, spin–orbit coupling mixes them, which can brighten a weak or forbidden transition, though not one that parity forbids, and can shrink the spread between polarisations. r²SCAN+rVV10 misplaces the f levels of uranium, so the transitions from or to them are unreliable.", "The remaining notes are on the crystal's structure and ground state.", "The ground state's band edges weren't searched for again with spin–orbit coupling, so its gap with that may be too wide."]}, "run_times": {"this_property": ["HSE06 single point with band energies, 2 runs (36 atoms, 8 k-points, bands at 4 k-points, spin-polarised): 21 to 36 min each on 32 vCPUs (Intel Xeon).", "PBEsol+U single point, with its SCF unconverged (36 atoms, 4 k-points, spin-polarised): 3.2 min on 4 vCPUs (Intel Xeon).", "PBEsol+U single point, 2 runs (36 atoms, 4 k-points, spin-polarised): 81 s to 4.8 min each on 4 vCPUs (Intel Xeon).", "PBEsol+U search for the lowest filling of the orbitals (36 atoms, 4 k-points, spin-polarised, light settings): 18 min on 4 vCPUs (Intel Xeon).", "r²SCAN+rVV10 single point with independent-particle optics, with its SCF unconverged, 4 runs (36 atoms, 60 k-points, spin-polarised): from 7.2 min to 32 min (both of those: 1 k-point for the optics, 149 empty bands) on 16 vCPUs, summing to 78 min.", "r²SCAN+rVV10 single point with independent-particle optics, 2 runs (36 atoms, 60 k-points, spin-polarised): 38 min (1 k-point for the optics, 149 empty bands) and 2.6 h (259 empty bands, k·p interpolation between the k-points) on 32 vCPUs (Intel Xeon).", "Together these used 157 vCPU-hours."]}}